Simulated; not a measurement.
{"formula": "Fe6Ni2Pt", "space_group": "C2/m", "property": "magnetic ground state among collinear orders", "method": {"name": "r²SCAN", "program": "dft", "known_error": "On metals of V to Ni other than oxides and halides in our tests, it told rightly whether a magnet has a net moment or is an antiferromagnet in 82 of 96, made strong magnets' net moments 14% too large on average, and gave moments to 13 of 22 that have no magnetic order. Its competing phases and elements may have used any of our builds. Put on one zero, their energies agreed within 0.13 meV per atom in nine of ten, but about one magnetic run in fifty ended in another state."}, "notes": ["The moments are spins alone, and a site's is that within a sphere whose radius is about 0.4 of its atom's shortest bond.", "A label such as Fe1 counts that element's sites, in the structure's order.", "The values with spin–orbit coupling rest on a further run, with no atom moved and the spins started along c. All the others leave it out.", "Moments that are too large can reverse the polarisation's sign, as they do in iron.", "r²SCAN puts the magnetic metals Cr, Fe and Co too low in energy beside many of their compounds, so one that has been made can seem unstable, most of all where that element is among its competing phases.", "In our tests r²SCAN made most magnetic metals' net moments too large, a few by over half. A weak moment can be several times too large, and even a large one may not be real."], "caution": "Some of these results are doubtful; see the notes after them.", "values": {"magnetic_order": "ferromagnetic", "kind_of_order_is_decided_in_this_method": true, "net_moment_μB_per_formula_unit": 18.91, "magnetisation_T": 2.02, "site_moments_μB": {"Fe1": 3.02, "Fe2": 2.96, "Fe3": 2.93, "Ni": 0.82, "Pt": 0.35}, "spin_polarisation_at_fermi_level_percent": -58, "with_spin_orbit": {"sizes_of_spin_moments_μB": {"Fe": 2.97, "Ni": 0.82, "Pt": 0.35}, "net_spin_moment_μB_per_formula_unit": 18.94}, "without_it_on_the_same_k_points": {"sizes_of_spin_moments_μB": {"Fe": 2.97, "Ni": 0.82, "Pt": 0.36}, "net_spin_moment_μB_per_formula_unit": 18.96}, "list_of_orders": [{"order": "parallel spins", "energy_meV_per_magnetic_atom": 0}, {"order": "spins opposed in none of the Fe3–Fe3 pairs at 2.48 Å, none of the Fe2–Fe2 pairs at 2.48 Å, none of the Fe2–Fe3 pairs at 2.51 Å and all of the Fe1–Fe1 pairs at 2.72 Å", "energy_meV_per_magnetic_atom": 53}, {"order": "spins opposed in none of the Fe3–Fe3 pairs at 2.48 Å, all of the Fe2–Fe2 pairs at 2.48 Å, none of the Fe2–Fe3 pairs at 2.51 Å and none of the Fe1–Fe1 pairs at 2.72 Å", "energy_meV_per_magnetic_atom": 109}, {"order": "spins opposed in all of the Fe3–Fe3 pairs at 2.48 Å, none of the Fe2–Fe2 pairs at 2.48 Å, none of the Fe2–Fe3 pairs at 2.51 Å and none of the Fe1–Fe1 pairs at 2.72 Å", "energy_meV_per_magnetic_atom": 142}]}, "structure": {"cell": {"a": 11.674, "b": 3.225, "c": 6.091, "beta": 108.33}, "sites": [["Fe", "4i", 0.1095, 0, 0.6687], ["Fe", "4i", 0.2205, 0, 0.3365], ["Fe", "4i", 0.3298, 0, 0.9951], ["Ni", "4i", 0.4425, 0, 0.647], ["Pt", "2a", 0, 0, 0]], "relaxed_in": "r²SCAN", "starting_structure": "a calculated one from the Alexandria database"}, "ground_state": {"method": "r²SCAN", "program": "dft", "energy_above_hull_meV_per_atom": 52}, "notes_on_the_results": {"notes": ["By their coarse meshes of k-points, the list's energies can be several meV off.", "The polarisation is averaged over about 0.1 eV, and is negative since it favours the minority spin.", "This is the lowest state found from 37 collinear starts. The list's distances and energies, per Fe or Ni atom, are from rougher runs with fewer k-points, on the structure relaxed from parallel spins. With the two compared states relaxed and with the full k-points, the best other state lies 47 meV per Fe or Ni atom higher. The list leaves out further states, from +131 up."]}}